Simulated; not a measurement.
{"formula": "Sc2PtAu", "space_group": "P4/mmm", "property": "optical response and colour of a metal", "method": {"name": "r²SCAN", "program": "dft", "known_error": "In our tests on 21 metals, its reflectance near 633 nm missed the measured one by 4 percentage points in the median, but by 19 to 28 in copper, TiN and AuAl₂, and in an earlier test by 38 in VN."}, "notes": ["The spectrum is that of independent particles, without local fields or spin–orbit coupling. The free electrons' damping isn't calculated, but taken as 0.1 eV. The transitions between bands are smeared by 0.1 eV, and their lifetimes, which would smooth peaks and dips, are left out.", "A reflectance is a flat surface's at normal incidence, and the colour is that of its mirror reflection in daylight. They and ε are means over polarisations. The film is free-standing and has that mean ε, and the sunlight is AM1.5G. The sphere is far smaller than the wavelength, and a value for a range is a mean over photon energy. The dip is the lowest clear local minimum from 390 to 750 nm, and its place is only rough.", "r²SCAN puts the filled d bands of Au too high, so any transitions from them begin too low, in a true metal by some tenths of an eV.", "The lowest plasmon is taken as the first energy at which ε₁ rises through zero with an ε₂ under 2, or under 5 if that zero is sharp. The strongest peak of energy loss can lie far higher. Over 8 eV ε₁ often grazes zero, so the plasmon can be many eV wide, and another zero could have counted. Its energy hasn't been tested against measurement."], "structure": {"cell": {"a": 3.322, "c": 6.719}, "sites": [["Sc", "2g", 0, 0, 0.2399], ["Pt", "1c", 0.5, 0.5, 0], ["Au", "1d", 0.5, 0.5, 0.5]], "relaxed_in": "r²SCAN", "starting_structure": "a calculated one from the Alexandria database"}, "values": {"unscreened_plasma_energy_of_free_electrons_eV": 6.52, "least_unscreened_plasma_energy_over_polarisations_eV": 6.41, "polarisation_of_plasmon_and_onset": "none, as they are those of the mean ε", "lowest_plasmon_eV": 11.86, "interband_onset_eV": null, "reflectance_percent": {"450 nm": 17, "550 nm": 38, "633 nm": 57, "650 nm": 60}, "permittivity_at_633_nm": {"ε1": -4.7, "ε2": 5.3}, "dip_in_reflectance": {"wavelength_nm": 460, "reflectance_percent": 17}, "interband_ε2": {"0.5 eV": 32, "0.75 eV": 12, "1 eV": 8.0, "1.25 eV": 6.5, "1.5 eV": 5.6, "2 eV": 4.6, "3 eV": 4.1, "5 eV": 13}, "plasmonic_quality_−ε1/ε2_at_633_nm": 0.89, "colour_CIELAB": {"L*": 70, "a*": 10, "b*": 32, "C*": 34}, "sunlight_absorbed_by_an_opaque_piece_percent": 37, "daylight_through_a_10_nm_film_percent": 62, "width_of_hyperbolic_range_eV": 0.0, "absorption_of_a_small_sphere_in_water_um2_per_um3": {"400 to 700 nm": 30, "700 to 1350 nm": 6.3}, "mean_interband_ε2_from_800_to_2500_nm": 10}, "ground_state": {"method": "r²SCAN", "program": "dft", "energy_above_hull_meV_per_atom": 10, "magnetic_order": "none"}, "notes_on_the_results": {"notes": ["The free electrons' plasma energy is 6.52 eV (6.6 across c and 6.4 along c). The mean ε₁ first rises through zero at 2.44 eV, but with an ε₂ of 4.2 that is too damped to count as a plasmon. With such a loss a zero counts only if its width is under a fifth of its energy, and this one's width is 1.53 eV. The lowest zero that is sharp, or has little loss, is the plasmon at 11.86 eV.", "Up to 8 eV, the mean ε₂ of the transitions between bands has a local peak of 15 at 4.6 eV. It is already over 1 at 0.3 eV, the lowest energy that is looked at, so no onset is given. A clear window, in which it stays under 1 just above the plasmon, is looked for only where the plasmon lies under 5 eV.", "Between 0.5 and 5 eV, a small sphere of it in water absorbs with its most prominent peak at 2.16 eV, where its cross-section for each volume is 48 μm² per μm³ and ε is −2.5 + 4.5i. The sphere's plasmon needs ε₁ near −3.5 and a small ε₂.", "From 5.04 eV to 5.40 eV, ε₁ is negative for one polarisation and positive for another, and that is the widest of several such stretches. But to count as hyperbolic it has to be larger in size than ε₂ in both, and no such range is 0.05 eV wide. Within that stretch it comes nearest at 5.11 eV, where ε is 1.0 + 12i across c and −1.3 + 15i along c."]}, "run_times": {"this_property": ["r²SCAN single point with independent-particle optics (4 atoms, 810 k-points, 405-point k-mesh for the optics, 70 bands, k·p interpolation between the k-points): 26 s on 4 vCPUs (AMD EPYC)."]}}